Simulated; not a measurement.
{"property": "binding energies and charge levels of a defect pair", "host": "monoclinic HfO₂", "formula": "HfO2", "space_group": "P2_1/c", "defect": "Mg on a site of Hf next to an interstitial F", "symbol": "Mg_Hf–F_i", "method": "The defects' values and the gaps are calculated by DFT, and not measured. The main ones are the hybrid HSE06's, with PBE0's and r²SCAN's beside them where those were obtained. The program is the DFT code, a plane-wave PAW code, at 420 eV, with one mean-value k-point in each supercell. In every functional the cell is held at r²SCAN's lattice, and the host's sites and the distances between them are r²SCAN's. At each charge r²SCAN relaxed many starts in the small cell (sites, bonds made or broken, spins and random moves), and the best of those in the main cell. HSE06 then relaxed the best few at the charges that might be stable, with further starts where a carrier might settle on one atom. PBE0, whose gap is wider, relaxed HSE06's lowest states again. Charged cells have Kumagai and Oba's correction (Phys. Rev. B 89, 195205), by our own code, with the static permittivity. Band edges are the perfect crystal's in the same functional, a hybrid's from a coarse mesh plus r²SCAN's change to a fine one, and they aren't shifted to the measured gap. As a check of the size, r²SCAN's lowest structures were relaxed again in the large cell. There is no spin–orbit coupling, dispersion term or vibrational energy. Each run's spin is collinear and fixed. Open shells with no net spin were tried only on dangling bonds in a covalent crystal, or where some moments had turned over by themselves. Holes on separate anions were mostly tried only with parallel spins, so their net spin is undecided.", "known_error": "Against 60 measured levels of pairs, most of them in Si and none a deep one in an oxide, this method's HSE06 missed by 0.09 eV on average and by at most 0.42, so close levels or spins may be in the wrong order, and 14 of the 60 came out metastable or at or beyond a band's edge. Against 18 measured binding energies HSE06 missed by 0.21 eV on average and by at most 0.74, nearly always binding too strongly. Other functionals' values weren't checked against measurements. Levels in wide-gap oxides and nitrides are probably less sure, since they move with the share of exact exchange. The large cell moved about 95% of r²SCAN's levels and bindings by 0.09 eV or less, though it tends to move a layered host's further. Searching 61 defects again, with three times the random moves, found a lower state in HSE06 for 5 of them, by 0.2 to 0.5 eV, and at 7 of 183 stable charges.", "definitions": "The two parts are nearest neighbours of their kinds of site, and an interstitial lies beside its partner or on an atom beside it. A binding energy is the separate parts' energy less the pair's, so it's positive where they attract. At a fixed charge the parts share it in the cheapest way that their counted states allow, which may leave a hole (h⁺) or an electron (e⁻) to the crystal. At a given Fermi level each has its own stable charge, and electrons come and go at that level. A neutral defect is the lowest of its neutral state and its charged ones with their carriers given to the crystal, at the band's edge or self-trapped. Each charge has the lowest sites, shape and spin that were found for it, so a level may join states on unlike sites. Levels are thermodynamic. Stable charges, structures and unlabelled values are HSE06's. A level at or just beyond an edge is of a localised state, and may lie inside the real gap, above all where HSE06's is too narrow. Another functional's values are for the same charges, from its own valence band, and may lie outside its own gap. They're left out where no such state was obtained in it, or its lowest isn't counted. A state isn't counted if a carrier has over 30% of its weight spread on the far half of the atoms, so shallow, hydrogen-like levels are missing, and such a donor or acceptor shows as charged across the gap. Nor is one in which the host breaks down at an extreme charge, by joining its anions with more holes than the parts bring or by further atoms leaving their sites, though most that have a milder charge's shape do count, as do most pairs with v_O at +2. Such states weren't searched in full. A state's energy is its cell's less the perfect cell's, with its electrons exchanged at the valence band's top and no reservoir for its atoms. Its nearest atoms are in Å from its middle. An atom's moment is the spin in its share of the cell, which can be a neighbour's dangling bond's. A small v is a vacancy.", "notes_with_values_in_HSE06_unless_they_name_another_method": ["Some of these results are doubtful; see the notes after them."], "band_gap_eV": {"HSE06": 5.69, "PBE0": 6.45, "r2SCAN": 4.59}, "binding_energies": {"at_fixed_charge": [{"reaction": "Mg_Hf(0) + F_i(-1) → Mg_Hf–F_i(-1)", "binding_eV": {"HSE06": 1.62, "PBE0": 1.62, "r2SCAN": 1.62, "r2SCAN_in_the_large_cell": 1.6}}, {"reaction": "Mg_Hf(-2) + F_i(-1) → Mg_Hf–F_i(-3)", "binding_eV": {"HSE06": -0.06, "PBE0": -0.05, "r2SCAN": -0.04, "r2SCAN_in_the_large_cell": -0.04}}], "by_fermi_level_in_HSE06": [{"fermi_level": "the host's own trapped hole's", "reaction": "Mg_Hf(+2) + F_i(+1) + 4 e⁻ → Mg_Hf–F_i(-1)", "doubt": "Undecided, since in HSE06 it would move by +1.2 eV with the rearranged states that aren't counted.", "binding_eV": {"HSE06": -0.51}}, {"fermi_level": "mid-gap", "reaction": "Mg_Hf(-2) + F_i(-1) → Mg_Hf–F_i(-3)", "binding_eV": {"HSE06": -0.06}}, {"fermi_level": "the conduction band's bottom", "reaction": "Mg_Hf(-2) + F_i(-1) → Mg_Hf–F_i(-3)", "binding_eV": {"HSE06": -0.06}}], "between_neutral_defects_in_HSE06": {"doubt": "Undecided, since in HSE06 it would move by +1.8 eV with the rearranged states that aren't counted.", "binding_eV": {"HSE06": 0.45}, "with_their_carriers_in_the_crystal": ["Mg_Hf–F_i(-1)"]}}, "stable_charges_in_HSE06": [-1, -3], "charge_transition_levels": [{"transition": "(-1/-3)", "above_valence_band_eV": {"HSE06": 2.16, "PBE0": 2.54, "r2SCAN": 1.31, "r2SCAN_in_the_large_cell": 1.3}, "below_conduction_band_in_HSE06_eV": 3.53}], "levels_of_metastable_charges_between": [{"transition": "(-1/-2)", "above_valence_band_eV": {"HSE06": 2.32, "r2SCAN": 1.33}, "below_conduction_band_in_HSE06_eV": 3.37}, {"transition": "(-2/-3)", "above_valence_band_eV": {"HSE06": 2.0, "r2SCAN": 1.29}, "below_conduction_band_in_HSE06_eV": 3.69}], "parts_alone": {"Mg_Hf": {"stable_charges_in_HSE06": [2, 1, 0, -2], "charge_transition_levels": [{"transition": "(+2/+1)", "above_valence_band_eV": {"HSE06": 0.16, "PBE0": 0.54}, "below_conduction_band_in_HSE06_eV": 5.53}, {"transition": "(+1/0)", "above_valence_band_eV": {"HSE06": 0.61, "PBE0": 0.99}, "below_conduction_band_in_HSE06_eV": 5.08}, {"transition": "(0/-2)", "above_valence_band_eV": {"HSE06": 1.32, "PBE0": 1.7, "r2SCAN": 0.48, "r2SCAN_in_the_large_cell": 0.48}, "below_conduction_band_in_HSE06_eV": 4.37}], "levels_of_metastable_charges_between": [{"transition": "(0/-1)", "above_valence_band_eV": {"HSE06": 1.61, "PBE0": 1.99, "r2SCAN": 0.58, "r2SCAN_in_the_large_cell": 0.6}, "below_conduction_band_in_HSE06_eV": 4.08}, {"transition": "(-1/-2)", "above_valence_band_eV": {"HSE06": 1.03, "PBE0": 1.42, "r2SCAN": 0.37, "r2SCAN_in_the_large_cell": 0.36}, "below_conduction_band_in_HSE06_eV": 4.66}]}, "F_i": {"stable_charges_in_HSE06": [1, 0, -1], "charge_transition_levels": [{"transition": "(+1/0)", "above_valence_band_eV": {"HSE06": 0.52, "PBE0": 0.9, "r2SCAN": -0.06, "r2SCAN_in_the_large_cell": -0.06}, "below_conduction_band_in_HSE06_eV": 5.17}, {"transition": "(0/-1)", "above_valence_band_eV": {"HSE06": 1.28, "PBE0": 1.66, "r2SCAN": 0.61, "r2SCAN_in_the_large_cell": 0.62}, "below_conduction_band_in_HSE06_eV": 4.41}]}}, "states": [{"method": "HSE06", "charge": -1, "stable_for_fermi_levels_eV": [0.0, 2.16], "net_spin_μB": 0, "structure": "One O lies between the sites, with 1 O at 1.45 Å, 1 Mg at 2.07 Å and 1 Hf at 2.43 Å. One F lies 0.71 Å from a 3-fold site of O, with 2 Hf at 2.08 to 2.26 Å, 1 Mg at 2.18 Å and 5 O at 2.42 to 2.67 Å. One Mg lies on a 7-fold site of Hf, with 7 O at 2.07 to 2.41 Å and 1 F at 2.18 Å.", "energy_eV": {"HSE06": 12999.847}, "of_which_Kumagai_Oba_correction_eV": 0.231, "nearest_atoms": ["O -0.65 0.66 0.93", "F -0.43 -1.07 -0.75", "Mg 1.08 0.41 -0.18", "O -0.29 2.04 0.68", "Hf -1.87 -2.10 0.33", "O 1.76 -0.96 1.29", "O 0.25 1.23 -1.94", "O 2.20 -1.02 -1.37", "O 2.66 1.70 -1.15", "Hf -1.38 0.18 -2.38", "O 2.17 1.68 1.55", "Hf -2.13 0.22 2.80", "O -0.20 -1.27 -3.17", "O -1.10 -1.42 2.17", "O -2.87 -0.94 -1.32", "O -0.60 1.43 3.35", "O -0.16 -3.20 0.64", "O -3.00 1.70 1.51", "Hf 0.65 2.77 2.51", "O -2.51 1.72 -1.12", "Hf -1.95 3.24 0.30"], "next_state_found": {"method": "HSE06", "higher_by_eV": {"HSE06": 1.16}, "net_spin_μB": 2, "structure": "One O lies between the sites, with 4 O at 2.07 to 2.69 Å, 3 Hf at 2.17 to 2.29 Å and 1 F at 2.38 Å. One Mg lies on a 7-fold site of Hf, with 6 O at 2.01 to 2.31 Å and 1 F at 2.27 Å. One F lies between the sites, with 2 Hf at 2.18 to 2.38 Å, 6 O at 2.25 to 2.63 Å and 1 Mg at 2.27 Å. A 3-fold site of O is empty, 1.45 Å from the O, 2.28 Å from the Mg and 1.00 Å from the F. Its largest moments, in μB, are 0.81 on O, 0.61 on O and 0.37 on O."}}, {"method": "HSE06", "charge": -2, "stable_for_fermi_levels_eV": null, "net_spin_μB": 1, "structure": "One O lies between the sites, with 5 O at 2.07 to 2.66 Å, 3 Hf at 2.20 to 2.31 Å and 1 F at 2.32 Å. One Mg lies on a 7-fold site of Hf, with 6 O at 2.02 to 2.40 Å and 1 F at 2.44 Å. One F lies 0.94 Å from a 3-fold site of O, with 3 Hf at 2.14 to 2.78 Å, 6 O at 2.32 to 2.68 Å and 1 Mg at 2.44 Å. Its largest moments, in μB, are 0.63 on O and 0.34 on O.", "energy_eV": {"HSE06": 13002.168}, "of_which_Kumagai_Oba_correction_eV": 0.613}, {"method": "HSE06", "charge": -3, "stable_for_fermi_levels_eV": [2.16, 5.69], "net_spin_μB": 0, "structure": "One O lies between the sites, with 3 Hf at 2.05 to 2.30 Å, 1 F at 2.34 Å and 4 O at 2.42 to 2.64 Å. One Mg lies on a 7-fold site of Hf, with 6 O at 2.02 to 2.40 Å and 1 F at 2.57 Å. One F lies between the sites, with 3 Hf at 2.14 to 2.56 Å, 5 O at 2.34 to 2.77 Å and 1 Mg at 2.57 Å. A 3-fold site of O is empty, 1.30 Å from the O, 2.32 Å from the Mg and 1.16 Å from the F.", "energy_eV": {"HSE06": 13004.167}, "of_which_Kumagai_Oba_correction_eV": 1.165, "nearest_atoms": ["O 0.24 -0.41 -1.51", "Mg 0.59 -0.62 1.73", "F -0.68 0.96 0.14", "Hf -1.57 -0.92 -0.71", "Hf 0.94 1.52 -1.13", "O -1.08 -1.59 1.14", "O -0.62 0.82 2.49", "O 1.28 -2.07 3.01", "O 2.03 0.50 0.54", "O 1.80 0.51 3.28", "Hf 1.32 -0.55 -3.54", "O 1.71 -2.22 0.34", "O 0.42 1.25 -3.25", "O -3.05 0.55 0.57", "O -0.66 2.78 -1.49", "O -0.81 -2.73 -1.30", "Hf -2.19 1.92 1.97", "O 2.64 0.49 -2.05", "O 2.13 -2.09 -2.27", "O -0.33 -1.67 -3.95", "O -1.13 3.51 1.24", "O -2.49 0.53 -2.06"], "next_state_found": {"method": "HSE06", "higher_by_eV": {"HSE06": 0.13}, "net_spin_μB": 0, "structure": "One F lies between the sites, with 3 Hf at 2.25 to 2.34 Å and 7 O at 2.31 to 2.77 Å. One Mg lies on a 7-fold site of Hf, with 7 O at 2.01 to 2.41 Å. Those two atoms are 3.21 Å apart. Of the host's other atoms, these have drawn together: Hf–O from 3.73 to 2.75 Å."}}], "search": {"charges_tried": [-5, -4, -3, -2, -1, 0, 1], "r2SCAN_relaxations_in_the_small_cell": 418, "r2SCAN_relaxations_in_the_main_cell": 32, "HSE06_relaxations": 23}, "host_crystal": {"lattice": "relaxed in r²SCAN", "primitive_cell_Å": ["5.1140 0.0000 -0.0063", "0.0000 5.1815 0.0000", "-0.8642 0.0000 5.2243"], "atoms_Å": ["Hf 0.8923 0.2168 1.5230", "Hf 3.3574 4.9648 3.6950", "Hf 3.7896 2.8075 1.0828", "Hf 0.4602 2.3740 4.1351", "O -0.1845 3.8465 2.7241", "O 4.4343 1.3350 2.4938", "O 4.0022 1.2557 5.1060", "O 0.2476 3.9258 0.1120", "O 1.6318 0.8613 3.4243", "O 2.6180 4.3202 1.7937", "O 2.1859 3.4521 4.4058", "O 2.0639 1.7294 0.8121"], "static_permittivity_in_r2SCAN_xx_yy_zz": [19.8, 18.3, 15.0], "supercells": {"small": {"atoms": 96, "nearest_image_Å": 10.6}, "main": {"atoms": 144, "nearest_image_Å": 12.4, "matrix": [[-1, 2, -1], [1, 2, 1], [2, -1, -1]], "k_point": [0.23, -0.23, -0.208]}, "large": {"atoms": 288, "nearest_image_Å": 15.9}}}, "notes_on_the_results": {"notes_with_values_in_HSE06_unless_they_name_another_method": ["Mg_Hf–F_i(-1) is metastable: in r²SCAN the same atoms are 0.62 eV lower as another defect, which isn't counted and wasn't itself searched. There: One Mg lies on a 7-fold site of Hf, with 6 O at 2.03 to 2.30 Å and 1 F at 2.21 Å. One F lies on a 3-fold site of O, with 2 Hf at 2.12 to 2.18 Å, 1 Mg at 2.21 Å and 4 O at 2.35 to 2.66 Å. One O lies 0.87 Å from a 3-fold site of O, with 1 O at 1.48 Å and 2 Hf at 2.16 Å.", "In HSE06, for Fermi levels from 0.00 to 0.70 eV, the atoms of Mg_Hf–F_i are lowest at the charge +1, by up to 2.63 eV, with an atom on or near another's site. That is taken as another defect and isn't counted, so the charges that are given as stable there are only metastable. There: One O lies between the sites, with 2 O at 1.36 to 1.45 Å, 1 Mg at 1.97 Å and 2 Hf at 2.74 to 2.83 Å. One Mg lies 0.62 Å from a 7-fold site of Hf, with 6 O at 1.95 to 2.17 Å. One F lies 0.68 Å from a 3-fold site of O, with 2 Hf at 2.11 to 2.12 Å and 5 O at 2.35 to 2.70 Å. Of the host's other atoms, these have drawn apart: Hf–O from 2.04 to 2.67 Å.", "In HSE06, for Fermi levels from 0.70 to 1.92 eV, the atoms of Mg_Hf–F_i are lowest at the charge 0, by up to 1.22 eV, with an atom on or near another's site. That is taken as another defect and isn't counted, so the charges that are given as stable there are only metastable. There: One O lies between the sites, with 1 O at 1.32 Å, 1 Mg at 2.06 Å and 2 Hf at 2.77 to 2.87 Å. One F lies 0.47 Å from a 3-fold site of O, with 2 Hf at 2.10 to 2.23 Å, 1 Mg at 2.18 Å and 5 O at 2.30 to 2.62 Å. One Mg lies 0.35 Å from a 7-fold site of Hf, with 7 O at 2.02 to 2.47 Å and 1 F at 2.18 Å. Its largest moments, in μB, are 0.61 on O and 0.30 on O.", "No state of Mg_Hf–F_i(0) was found, as each relaxation that ended had changed it into other defects or distorted the whole cell.", "Mg_Hf(+2) has more bonds between the host's anions than at -2, so its further holes may be held by the rearranged host as much as by the defect.", "Mg_Hf(+1) has more bonds between the host's anions than at -2, so its further holes may be held by the rearranged host as much as by the defect.", "Mg_Hf(+1) has a state in which atoms of the host have joined or left their sites to take the further holes, which isn't counted. It would lie under the less positive charges for a Fermi level below 0.79 eV. The state that is given lies 0.19 eV above it.", "Mg_Hf(+2) has a state in which atoms of the host have joined or left their sites to take the further holes, which isn't counted. It would lie under the less positive charges for a Fermi level below 0.81 eV. The state that is given lies 0.86 eV above it.", "F_i(+1) is metastable: in r²SCAN the same atoms are 1.47 eV lower as another defect, which isn't counted and wasn't itself searched. There: One F lies on a 3-fold site of O, with 3 Hf at 2.15 to 2.26 Å and 5 O at 2.34 to 2.71 Å. One O lies 0.82 Å from a 3-fold site of O, with 1 O at 1.47 Å and 3 Hf at 2.15 to 2.41 Å. Those two atoms are 2.34 Å apart.", "F_i(+1) is metastable: in HSE06 the same atoms are 0.35 eV lower as another defect, which isn't counted and wasn't itself searched. There: One O lies between the sites, with 3 O at 2.05 to 2.28 Å, 3 Hf at 2.27 to 2.74 Å and 1 F at 2.35 Å. One F lies on a 3-fold site of O, with 3 Hf at 2.17 to 2.25 Å and 5 O at 2.35 to 2.66 Å. Those two atoms are 2.35 Å apart. Its largest moments, in μB, are 1.19 on O, 0.42 on O, 0.28 on O and 0.12 on O.", "F_i(0) has more of the host's atoms off their sites than at -1, so its further carriers may be held by the rearranged host as much as by the defect.", "In r²SCAN, at some Fermi levels, the atoms of F_i are lower as another defect of charge +2, which isn't counted. There: One O lies between the sites, with 1 O at 1.40 Å and 3 Hf at 2.16 to 2.76 Å. One F lies on a 3-fold site of O, with 3 Hf at 2.16 to 2.29 Å and 6 O at 2.48 to 2.76 Å. Those two atoms are 4.08 Å apart. Its largest moments, in μB, are 0.46 on O, 0.24 on O, 0.13 on O and 0.12 on O.", "In HSE06 the host traps a hole by itself, 0.10 eV from the band's edge, so a further one that a defect holds no more than 0.05 eV deeper isn't counted."]}, "run_times": ["search of many r²SCAN relaxations, four at a time, in the small cell, 11 runs (96 to 97 atoms): 1,734 to 5,561 s each on 16 vCPUs (AMD EPYC).", "r²SCAN relaxation, in the main cell, 33 runs: 79 to 457 s each on 8 vCPUs (AMD EPYC, Intel Xeon).", "HSE06 band edges, in the primitive cell (12 atoms): 17 s on 32 vCPUs (AMD EPYC).", "r²SCAN band edges, in the primitive cell, 2 runs (12 atoms): 8 to 42 s each on 32 vCPUs (AMD EPYC).", "HSE06 relaxation, in the main cell, 24 runs: 7 to 35 s each on one H100.", "r²SCAN relaxation, in the large cell: 94 s on 32 vCPUs (AMD EPYC).", "r²SCAN relaxation, in the large cell, 2 runs: 7 to 9 s each on one H100.", "PBE0 relaxation, in the main cell, 3 runs: 6 to 7 s each on one H100.", "PBE0 band edges, in the primitive cell (12 atoms): 15 s on 32 vCPUs (AMD EPYC)."]}